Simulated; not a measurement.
{"material": "amorphous Sb₅₆Se₄₄", "family": "infrared chalcogenide glasses", "design": {"base": "Se", "second": "Sb", "second_percent": 56, "third": null, "third_percent": 0, "fourth": null, "fourth_percent": 0}, "nominal_atomic_percent": {"Sb": 56.0, "Se": 44.0}, "method": "One cell of this glass, which learned potentials quenched from the melt and DFT then relaxed. One cell's values scatter about the glass's. The melts were cooled under a load, which was chosen to bring six trial glasses near their measured densities. So fast a quench leaves more disorder than a real glass has, and the composition may really crystallise or unmix. VASP then calculated the cells in r²SCAN+rVV10 at one k-point, without spin. A cell counts as relaxed if no force is over 0.15 eV/Å. A learned potential proposes how the ions follow a strain or a field, and directions in which it slides are pinned. That can leave one cell's modulus a fifth too high. The moduli are Voigt's averages, an upper bound. Neighbours are counted within 0.4 Å of the sum of their covalent radii but not across four-membered rings, and their means are over the atoms. The mean bond length averages each kind of bond's median. The formation energy is from the elements' crystals and molecules, whose runs had their own cutoff and k-meshes, with no correction. The electrons' responses are plain r²SCAN's. The spectrum is of independent electrons on a finer mesh, with the empty bands raised by HSE06's shift. Tauc's line is fitted where α is 100,000 to 400,000 per cm. The index is at 1550 nm, from that spectrum alone. The index leaves out the defects' absorption, below the Tauc gap or under 0.25 eV in r²SCAN. A nearly gapless cell's index can be a fifth from the others'.", "check_against_measurements": {"summary": "Against measurements on chalcogenide films and glasses, this method's mean error, and its root-mean-square error in a change, were: density 3% low and 4% (32 cases, and 1 with no value); Young's modulus 14% low and 20% (32 cases); index 7% high and 11% (18 cases); dielectric constant κ 4% high and 24% (8 cases, and 2 with no value); Tauc gap 22% low and 29% (27 cases). Over amorphous materials of all sorts, they were 1% high and 2% for 50 bond lengths, and 1% high and 13% for 53 coordination numbers. Between like materials the Tauc gap did no better than predicting no change. There were too few cases to judge dielectric constant κ. No formation energy or thermal conductivity was compared.", "properties": {"density": {"bar": "met", "least_change_taken_as_resolved": "10%"}, "Young's modulus": {"bar": "missed, with an error in a change of 20%, against a bar of 13% and 44% for predicting no change", "least_change_taken_as_resolved": "22%"}, "refractive index": {"bar": "missed, with an error in a change of 11%, against a bar of 3.5% and 22% for predicting no change", "least_change_taken_as_resolved": "13%"}, "mean bond length": {"bar": "missed, with an error in a change of 2.7% among films, against a bar of 2% and 22% for predicting no change", "least_change_taken_as_resolved": "4%"}, "mean coordination number": {"bar": "missed, with an error in a change of 13% (15% among films), against a bar of 10% and 69% for predicting no change", "least_change_taken_as_resolved": "17%"}}, "failed": {"Tauc gap, between like materials": "an error in a change of 29%, against a bar of 9% and 24% for predicting no change"}}, "atoms_in_the_cell": {"Sb": 56, "Se": 44}, "density_g_per_cm3": 5.451, "youngs_modulus_gpa": 23.682, "mean_coordination": 2.7, "mean_bond_length_angstrom": 2.725, "formation_energy_ev_per_atom": -0.097, "static_dielectric_constant": 30.033, "refractive_index": 4.037, "tauc_gap_ev": 0.888, "bulk_modulus_gpa": 18.118, "shear_modulus_gpa": 9.235, "electronic_dielectric_constant": 14.118, "hse06_gap_between_levels_at_gamma_ev": 1.017, "failures": [], "structure_from_the_learned_potential": {"cubic_cell_side_angstrom": 14.391, "positions_angstrom": {"Sb": [[13.292, 14.145, 8.591], [1.241, 7.197, 11.019], [9.813, 8.666, 4.553], [11.176, 7.741, 6.944], [10.68, 13.662, 7.257], [4.74, 6.187, 0.765], [9.639, 12.782, 4.626], [14.182, 13.138, 5.934], [3.036, 5.092, 2.839], [1.06, 3.827, 8.353], [0.821, 6.888, 0.434], [9.777, 4.398, 4.646], [5.671, 12.192, 10.63], [0.261, 10.459, 8.708], [1.368, 1.871, 5.205], [13.133, 4.96, 10.527], [5.596, 12.424, 4.348], [8.658, 1.03, 8.428], [12.865, 1.817, 12.998], [13.672, 12.988, 2.668], [11.618, 2.19, 1.937], [7.099, 0.117, 14.287], [7.216, 9.5, 2.075], [2.136, 3.132, 0.885], [12.674, 12.561, 14.332], [11.691, 5.735, 12.909], [4.749, 13.567, 12.981], [8.745, 8.473, 11.528], [5.585, 1.814, 10.362], [2.63, 12.502, 5.636], [5.259, 8.982, 7.84], [11.03, 8.508, 0.148], [3.789, 12.047, 0.827], [4.809, 4.491, 11.34], [6.673, 10.379, 12.672], [3.415, 1.609, 12.325], [11.311, 3.006, 9.332], [3.558, 14.088, 3.215], [4.904, 9.425, 0.362], [1.188, 10.91, 11.781], [8.74, 4.655, 0.728], [5.958, 9.255, 4.937], [1.32, 0.568, 10.551], [7.37, 0.3, 4.925], [1.641, 8.821, 4.897], [13.211, 6.123, 3.505], [7.497, 6.775, 5.284], [8.749, 12.236, 13.476], [4.818, 2.024, 1.356], [5.417, 3.665, 3.749], [8.074, 5.568, 9.126], [3.768, 6.669, 6.926], [8.38, 13.196, 10.799], [6.106, 3.945, 13.988], [10.666, 10.957, 8.129], [12.1, 10.518, 3.463]], "Se": [[14.071, 8.275, 12.959], [10.523, 10.837, 1.385], [0.744, 1.783, 2.666], [8.573, 7.606, 14.113], [10.916, 9.746, 12.248], [2.532, 12.615, 10.264], [7.596, 1.52, 12.071], [1.514, 11.164, 14.391], [10.404, 5.246, 7.079], [10.941, 0.079, 14.249], [3.941, 7.858, 3.949], [11.642, 0.889, 10.858], [9.016, 2.386, 2.209], [13.429, 6.922, 5.966], [8.465, 2.558, 6.279], [12.233, 3.517, 4.276], [10.253, 6.532, 10.273], [2.988, 9.176, 11.096], [2.533, 1.665, 8.385], [2.685, 9.896, 7.093], [13.475, 4.923, 0.378], [13.93, 8.046, 9.136], [12.533, 11.684, 9.934], [8.534, 10.798, 9.619], [1.985, 11.039, 3.597], [11.835, 0.224, 3.613], [0.454, 3.263, 11.519], [13.751, 8.78, 2.491], [3.13, 5.52, 9.239], [2.692, 5.793, 13.344], [6.883, 5.936, 2.708], [13.533, 10.625, 6.291], [7.856, 7.858, 7.876], [6.78, 13.963, 7.354], [13.061, 2.295, 7.515], [6.382, 6.54, 10.95], [10.723, 6.51, 2.903], [8.523, 10.712, 5.926], [1.497, 4.383, 5.759], [10.13, 3.681, 13.014], [5.704, 5.038, 6.536], [3.982, 1.611, 5.092], [7.193, 12.142, 2.273], [0.202, 14.296, 13.362]]}}, "structure_relaxed_by_dft": {"cubic_cell_side_angstrom": 14.637, "positions_angstrom": {"Sb": [[13.535, 14.299, 8.7], [1.065, 7.417, 11.093], [9.894, 8.78, 4.576], [11.361, 7.805, 6.918], [10.906, 13.699, 7.478], [4.686, 6.275, 0.523], [9.987, 12.778, 4.861], [14.412, 13.273, 6.011], [3.039, 5.443, 2.747], [0.9, 3.802, 8.524], [0.686, 6.964, 0.339], [9.977, 4.45, 4.703], [5.72, 12.486, 10.603], [0.756, 10.43, 8.541], [1.38, 1.912, 5.362], [13.349, 5.109, 10.866], [5.879, 12.586, 4.215], [8.895, 1.138, 8.188], [12.849, 2.037, 13.286], [13.931, 13.264, 2.545], [11.903, 2.253, 1.971], [6.993, 0.222, 14.148], [6.711, 9.777, 1.89], [2.571, 3.025, 1.235], [12.834, 13.032, 14.476], [11.674, 5.953, 13.048], [4.639, 13.756, 12.931], [9.272, 8.818, 11.484], [5.254, 1.917, 10.326], [2.615, 12.555, 5.859], [5.607, 8.363, 8.377], [10.898, 8.968, 0.401], [3.725, 12.28, 0.621], [4.771, 4.631, 11.412], [6.713, 10.545, 12.51], [3.399, 1.656, 12.579], [11.603, 3.135, 9.528], [3.541, 14.201, 3.648], [4.69, 9.711, 14.43], [0.822, 11.14, 12.11], [8.774, 4.75, 0.557], [5.983, 9.329, 5.637], [1.131, 0.678, 11.022], [7.786, 0.111, 4.685], [1.832, 8.697, 4.798], [13.35, 6.313, 3.392], [7.716, 7.024, 5.385], [8.599, 12.501, 13.568], [5.298, 2.248, 2.068], [5.411, 4.393, 4.017], [8.413, 5.353, 9.393], [4.671, 5.858, 7.254], [8.438, 13.508, 10.844], [6.091, 3.778, 14.397], [11.207, 10.988, 8.372], [12.478, 10.829, 3.435]], "Se": [[14.159, 8.284, 13.045], [10.683, 11.29, 1.554], [0.812, 1.964, 2.819], [8.271, 8.57, 0.14], [11.103, 10.188, 12.713], [2.3, 12.887, 10.846], [7.53, 1.434, 11.81], [1.33, 11.466, 0.027], [10.619, 5.337, 7.158], [11.003, 0.211, 14.475], [4.261, 8.061, 4.072], [11.892, 1.02, 11.029], [9.261, 2.663, 2.138], [13.593, 7.106, 5.888], [9.842, 1.92, 5.952], [12.451, 3.679, 4.267], [10.84, 7.004, 10.408], [2.678, 9.531, 11.203], [2.428, 1.71, 8.767], [2.676, 9.112, 7.204], [13.518, 5.093, 0.42], [14.031, 8.385, 9.313], [12.986, 12.078, 10.059], [8.964, 10.859, 9.789], [1.987, 11.127, 3.796], [12.096, 0.22, 3.586], [0.323, 3.392, 11.955], [13.819, 8.938, 2.239], [3.238, 5.613, 9.452], [2.62, 5.865, 13.496], [7.029, 6.134, 2.862], [13.843, 10.741, 6.406], [8.157, 7.739, 8.269], [6.925, 14.463, 7.106], [13.293, 2.526, 7.641], [6.815, 6.199, 11.367], [10.784, 6.591, 3.014], [8.9, 10.872, 6.263], [1.563, 4.389, 6.023], [10.064, 3.863, 13.048], [6.581, 4.208, 7.802], [3.954, 1.603, 5.266], [6.948, 12.434, 1.793], [0.082, 0.265, 13.842]]}}, "run_times": ["melt and quench on a learned NEP in LAMMPS, and an anneal on PET-MAD-S 1.6, 6 runs (100 atoms): 793 to 843 s each on 4 vCPUs (AMD EPYC, Intel Xeon).", "r²SCAN+rVV10 relaxation in VASP, 6 runs (100 atoms): 582 to 1,592 s each on 16 vCPUs (AMD EPYC).", "r²SCAN response to a field in VASP, 3 runs (100 atoms): 1,506 to 3,142 s each on 16 vCPUs (AMD EPYC, Intel Xeon).", "r²SCAN+rVV10 force constants in VASP, 3 runs (100 atoms): 389 to 1,102 s each on 16 vCPUs (AMD EPYC, Intel Xeon).", "r²SCAN+rVV10 elastic constants in VASP, 6 runs (100 atoms): 671 to 947 s each on 16 vCPUs (AMD EPYC, Intel Xeon).", "HSE06 levels in VASP, 4 runs (100 atoms): 170 to 463 s each on 16 vCPUs (AMD EPYC, Intel Xeon).", "r²SCAN optical spectrum in VASP, 4 runs (100 atoms): 424 to 1,229 s each on 16 vCPUs (AMD EPYC, Intel Xeon).", "r²SCAN response to a field in VASP, with no result: 4,838 s on 16 vCPUs (Intel Xeon)."]}